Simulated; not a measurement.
{"formula": "ScAlN2", "space_group": "Pmc2_1", "property": "large polarons", "method": {"name": "r²SCAN, by Fröhlich's model and Feynman's solution of it, from the band masses, the Born charges and the vibrations at Γ", "program": "dft", "known_error": "In our tests on six simple semiconductors and halides, the electrons' coupling lay within 20% of the value that follows from measurements in five (listed by Devreese, arXiv:cond-mat/0004497) and was half of it in CuCl (whose measured phonon we took from memory), and holes, edges of d or f bands and compounds of Pb, Bi or Po weren't tested."}, "notes": ["Masses are in electron masses, at the polar phonons' energy from each band edge, and α is the Fröhlich coupling. The model leaves out short-range forces, which can trap a carrier whatever its α.", "Here k is in the reciprocal vectors of the cell that is given.", "The remaining notes are on the crystal's structure and ground state.", "The gap in r²SCAN is typically 20 to 30% too narrow, by our tests."], "structure": {"cell": {"a": 3.323, "b": 5.904, "c": 4.952}, "sites": [["Sc", "2a", 0, 0.1755, 0], ["Al", "2b", 0.5, 0.3403, 0.4814], ["N", "2a", 0, 0.1831, 0.5643], ["N", "2b", 0.5, 0.3594, 0.1015]], "relaxed_in": "r²SCAN", "starting_structure": "an ordered model of a disordered alloy, made by putting other elements into a structure from the Materials Project or the Crystallography Open Database and relaxing it with the learned potential PET-OMat"}, "values": {"electron_frohlich_coupling": 1.83, "electron_polaron_binding_meV": 174, "electron_polaron_mass_m_e": 3.1, "hole_frohlich_coupling": 1.44, "hole_polaron_binding_meV": 136, "hole_polaron_mass_m_e": 1.8, "mean_longitudinal_polar_phonon_meV": 93}, "ground_state": {"method": "r²SCAN", "program": "dft", "energy_above_hull_meV_per_atom": 197, "magnetic_order": "none"}, "notes_on_the_results": {"notes": ["ε∞ is 5.37 and ε₀ is 11.9, and 1/ε∞ − 1/ε₀, as a mean over directions, is 0.101. The longitudinal polar modes that screen most lie between 77 and 105 meV.", "Electrons, at the zone-boundary point k = (0.5, 0.5, 0): the conductivity mass is 2.1, and α uses ⟨√m⟩² = 2.3. Summed over the polar modes, α is 1.83, and with a mean phonon of 93 meV the length √(ħ/2mω) is 4.2 Å. The polaron is bound by 174 meV, and its mass is 3.1. With the band's anisotropy, the coupling is taken to add to the polaron's mass as α = 2.02 would in a round band. So heavy a carrier, with so short a length, may really be a small polaron, which this model doesn't describe. Another valley at a point near k = (0.31, 0, 0), 0.05 eV further from the gap, is left out.", "Holes, at the zone-boundary point k = (0.5, 0.5, 0): the conductivity mass is 1.3, and α uses ⟨√m⟩² = 1.4. Summed over the polar modes, α is 1.44, and with a mean phonon of 93 meV the length √(ħ/2mω) is 5.4 Å. That is only a few atomic spacings, so the model's values are rough. The polaron is bound by 136 meV, and its mass is 1.8. With the band's anisotropy, the coupling is taken to add to the polaron's mass as α = 1.62 would in a round band. By direction and band, the masses run from about 0.81 to 3.0 or more, so one mass stands for them only roughly.", "The remaining notes are on the crystal's structure and ground state.", "Another structure of this formula, one from the Materials Project in space group Pna2_1, lies 20 meV per atom below the crystal."]}, "run_times": {"this_property": ["r²SCAN DFPT Γ-point phonons, permittivity and Born charges with their ground state (8 atoms, 90 k-points, further k-points of its own for the field's response): 10 s on 16 vCPUs (AMD EPYC).", "r²SCAN single point with band energies, 5 runs (8 atoms, 90 k-points): from 5 s (bands at 11 k-points) to 6 s (bands at 7 k-points) on 4 vCPUs (AMD EPYC), summing to 27 s.", "Together these used 4.5 vCPU-minutes."]}}